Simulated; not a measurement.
{"material": "amorphous Si₆₀B₄₀ oxide", "family": "silicate glasses and oxynitrides", "design": {"base": "Si", "second": "B", "second_percent": 40, "third": null, "third_percent": 0, "fourth": null, "fourth_percent": 0, "nitrogen": 0}, "nominal_atomic_percent": {"B": 14.29, "O": 64.29, "Si": 21.43}, "method": "One cell of this glass, which learned potentials quenched from the melt and DFT then relaxed. One cell's values scatter about the glass's. Springs kept the hot anions from pairing. So fast a quench leaves more disorder than a real glass has, and the composition may really crystallise or unmix. VASP then calculated the cells in r²SCAN+rVV10 at one k-point, without spin. A cell counts as relaxed if no force is over 0.15 eV/Å. A learned potential proposes how the ions follow a strain or a field, and directions in which it slides are pinned. That can leave one cell's modulus a fifth too high. The moduli are Voigt's averages, an upper bound. Neighbours are counted within 1.32 times the cation's usual distance to its three nearest anions, and their means are over the cations. The mean bond length averages each kind of bond's median. The formation energy is from the elements' crystals and molecules, whose runs had their own cutoff and k-meshes, with no correction. The electrons' responses are plain r²SCAN's. The spectrum is of independent electrons on a finer mesh, with the empty bands raised by HSE06's shift. Tauc's line is fitted where α is 30,000 to 200,000 per cm, and no gap is given where it ends well below the cells' lowest transitions. The index is at 633 nm, from ε∞ in a finite field, with that spectrum's dispersion.", "check_against_measurements": {"summary": "Against measurements on dense films and bulk glasses of oxides and oxynitrides, this method's mean error, and its root-mean-square error in a change, were: density 1% low and 5% (45 cases); Young's modulus 18% low and 21% (29 cases); index 1% high and 3% (34 cases); dielectric constant κ 3% low and 37% (76 cases); Tauc gap 13% low and 23% (31 cases, and 1 with no value). Over amorphous materials of all sorts, they were 1% high and 2% for 50 bond lengths, and 1% high and 13% for 53 coordination numbers. No formation energy or thermal conductivity was compared.", "properties": {"density": {"bar": "met", "least_change_taken_as_resolved": "12%"}, "Young's modulus": {"bar": "missed, with an error in a change of 21% (23% among films), against a bar of 11% and 64% for predicting no change", "least_change_taken_as_resolved": "26%"}, "refractive index": {"bar": "missed, with an error in a change of 4.1% among films, against a bar of 3.5% and 19% for predicting no change", "least_change_taken_as_resolved": "7%"}, "dielectric constant κ": {"bar": "missed, with an error in a change of 37% (45% among films), against a bar of 15% and 90% for predicting no change", "least_change_taken_as_resolved": "57%"}, "Tauc gap": {"bar": "missed, with an error in a change of 23%, against a bar of 9% and 39% for predicting no change", "least_change_taken_as_resolved": "26%"}, "mean bond length": {"bar": "missed, with an error in a change of 2.7% among films, against a bar of 2% and 22% for predicting no change", "least_change_taken_as_resolved": "4%"}, "mean coordination number": {"bar": "missed, with an error in a change of 13% (15% among films), against a bar of 10% and 69% for predicting no change", "least_change_taken_as_resolved": "17%"}}}, "atoms_in_the_cell": {"B": 14, "O": 63, "Si": 21}, "density_g_per_cm3": 2.176, "youngs_modulus_gpa": 45.077, "mean_coordination": 3.6, "mean_bond_length_angstrom": 1.537, "formation_energy_ev_per_atom": -2.791, "static_dielectric_constant": 3.667, "refractive_index": 1.479, "tauc_gap_ev": 8.156, "bulk_modulus_gpa": 28.759, "shear_modulus_gpa": 18.194, "electronic_dielectric_constant": 2.166, "hse06_gap_between_levels_at_gamma_ev": 7.414, "failures": [], "structure_from_the_learned_potential": {"cubic_cell_side_angstrom": 11.022, "positions_angstrom": {"B": [[9.952, 5.218, 4.836], [1.083, 3.994, 4.501], [2.105, 5.556, 8.697], [3.469, 5.353, 2.332], [8.318, 7.982, 7.398], [5.266, 9.393, 8.938], [4.528, 3.247, 1.283], [4.731, 8.939, 6.53], [7.111, 0.578, 1.421], [7.01, 10.375, 3.629], [0.017, 3.548, 2.331], [9.37, 1.577, 2.17], [4.553, 5.692, 9.253], [5.657, 3.673, 4.782]], "O": [[10.595, 10.577, 5.135], [8.169, 4.6, 7.735], [3.928, 10.418, 0.984], [2.105, 9.879, 4.81], [0.284, 5.091, 4.718], [0.318, 8.04, 4.946], [4.381, 10.362, 9.322], [0.705, 9.587, 0.806], [9.937, 2.806, 2.076], [3.929, 0.186, 3.533], [2.683, 8.683, 10.391], [10.767, 0.977, 0.11], [9.377, 6.399, 4.486], [0.875, 3.245, 3.382], [4.978, 7.908, 5.663], [10.904, 7.073, 2.486], [1.543, 4.448, 9.361], [4.494, 5.923, 3.019], [3.572, 4.152, 1.683], [0.205, 4.636, 1.525], [2.292, 6.024, 2.371], [9.355, 8.864, 7.531], [1.89, 0.783, 1.851], [6.588, 10.821, 2.409], [8.75, 10.386, 10.432], [5.077, 8.667, 7.821], [8.052, 7.089, 8.408], [1.119, 6.055, 7.851], [7.164, 0.237, 8.518], [6.702, 5.788, 1.608], [10.501, 10.992, 8.659], [10.613, 3.749, 7.5], [4.473, 3.008, 4.61], [6.563, 0.434, 0.165], [0.145, 8.545, 9.475], [6.312, 4.132, 3.674], [8.827, 1.884, 9.513], [2.063, 3.732, 5.404], [5.021, 5.962, 10.507], [9.398, 8.949, 3.462], [0.992, 6.877, 0.232], [5.353, 5.044, 8.352], [4.346, 10.176, 6.092], [7.523, 5.163, 10.253], [6.148, 3.923, 6.037], [9.196, 4.172, 5.316], [9.963, 5.473, 9.374], [2.102, 0.217, 10.345], [2.85, 1.228, 5.689], [6.385, 9.17, 9.717], [6.731, 6.679, 4.116], [8.133, 1.46, 1.6], [4.34, 1.927, 1.564], [8.484, 2.151, 6.949], [3.954, 3.132, 7.183], [5.633, 3.641, 0.552], [6.444, 9.256, 4.109], [3.315, 6.095, 8.866], [8.029, 10.992, 4.322], [10.013, 0.51, 2.759], [7.582, 8.03, 6.243], [0.875, 9.438, 7.12], [6.335, 2.649, 8.388]], "Si": [[9.53, 10.517, 3.931], [10.256, 7.615, 3.836], [3.346, 10.869, 5.009], [7.684, 1.76, 8.32], [8.391, 5.617, 8.977], [3.324, 10.176, 10.513], [9.12, 3.641, 6.836], [6.485, 7.948, 5.052], [7.188, 10.547, 10.004], [0.855, 6.111, 1.651], [3.309, 2.763, 5.734], [1.064, 0.155, 0.593], [3.53, 0.598, 2.015], [6.238, 5.128, 0.201], [0.17, 4.864, 8.525], [9.735, 0.588, 9.941], [10.71, 9.437, 8.219], [6.086, 5.636, 3.094], [0.725, 9.486, 5.52], [1.118, 8.404, 10.752], [5.458, 3.681, 7.502]]}}, "structure_relaxed_by_dft": {"cubic_cell_side_angstrom": 11.011, "positions_angstrom": {"B": [[9.93, 5.198, 4.824], [1.082, 3.976, 4.501], [2.105, 5.567, 8.678], [3.473, 5.349, 2.33], [8.315, 7.985, 7.381], [5.263, 9.367, 8.939], [4.533, 3.24, 1.278], [4.721, 8.901, 6.53], [7.081, 0.592, 1.419], [6.984, 10.375, 3.628], [0.024, 3.536, 2.326], [9.351, 1.575, 2.159], [4.555, 5.707, 9.24], [5.654, 3.673, 4.777]], "O": [[10.581, 10.574, 5.124], [8.168, 4.591, 7.718], [3.924, 10.406, 0.991], [2.098, 9.867, 4.8], [0.271, 5.067, 4.708], [0.301, 8.036, 4.953], [4.384, 10.344, 9.323], [0.701, 9.586, 0.808], [9.923, 2.804, 2.084], [3.932, 0.184, 3.542], [2.679, 8.676, 10.387], [10.757, 0.991, 0.12], [9.358, 6.385, 4.484], [0.886, 3.233, 3.374], [4.98, 7.872, 5.664], [10.9, 7.059, 2.495], [1.544, 4.445, 9.341], [4.502, 5.913, 3.021], [3.579, 4.15, 1.676], [0.214, 4.627, 1.521], [2.295, 6.02, 2.366], [9.349, 8.873, 7.523], [1.896, 0.787, 1.859], [6.549, 10.833, 2.414], [8.742, 10.385, 10.433], [5.062, 8.636, 7.827], [8.052, 7.082, 8.384], [1.109, 6.056, 7.827], [7.157, 0.229, 8.508], [6.711, 5.779, 1.6], [10.493, 10.996, 8.659], [10.606, 3.738, 7.479], [4.466, 3.009, 4.611], [6.543, 0.436, 0.158], [0.142, 8.543, 9.465], [6.313, 4.127, 3.665], [8.809, 1.892, 9.51], [2.054, 3.717, 5.413], [5.028, 5.969, 10.498], [9.378, 8.936, 3.459], [0.988, 6.874, 0.233], [5.353, 5.055, 8.336], [4.343, 10.142, 6.087], [7.518, 5.153, 10.226], [6.147, 3.93, 6.03], [9.176, 4.147, 5.3], [9.96, 5.47, 9.359], [2.102, 0.22, 10.339], [2.857, 1.218, 5.698], [6.389, 9.15, 9.713], [6.743, 6.681, 4.1], [8.111, 1.465, 1.598], [4.353, 1.923, 1.578], [8.473, 2.132, 6.94], [3.953, 3.135, 7.183], [5.634, 3.635, 0.54], [6.419, 9.257, 4.113], [3.312, 6.105, 8.863], [8.017, 10.983, 4.318], [9.993, 0.493, 2.734], [7.581, 8.042, 6.227], [0.877, 9.446, 7.114], [6.327, 2.652, 8.379]], "Si": [[9.513, 10.506, 3.92], [10.235, 7.603, 3.835], [3.346, 10.848, 5.013], [7.671, 1.756, 8.315], [8.388, 5.614, 8.957], [3.324, 10.167, 10.509], [9.11, 3.621, 6.82], [6.48, 7.94, 5.044], [7.18, 10.534, 9.999], [0.857, 6.104, 1.648], [3.305, 2.756, 5.738], [1.064, 0.168, 0.602], [3.538, 0.598, 2.026], [6.243, 5.121, 0.196], [0.173, 4.854, 8.506], [9.724, 0.601, 9.941], [10.7, 9.442, 8.213], [6.097, 5.632, 3.088], [0.721, 9.484, 5.515], [1.112, 8.4, 10.744], [5.455, 3.69, 7.494]]}}, "run_times": ["melt and quench on the learned potential PET-MAD-S 1.6 (with VASP's single points, to correct its pressure), 4 runs (98 atoms): 6,847 to 7,522 s each on 4 vCPUs (AMD EPYC).", "r²SCAN+rVV10 relaxation in VASP, 6 runs (98 atoms): 209 to 613 s each on 16 vCPUs (AMD EPYC, Intel Xeon).", "r²SCAN response to a field in VASP, 4 runs (98 atoms): 693 to 1,427 s each on 16 vCPUs (AMD EPYC, Intel Xeon).", "r²SCAN response to a field in VASP (again, by damped steps, as the Born charges had missed their sum rule), 3 runs (98 atoms): 842 to 2,381 s each on 16 vCPUs (AMD EPYC, Intel Xeon).", "r²SCAN+rVV10 force constants in VASP, 4 runs (98 atoms): 321 to 613 s each on 16 vCPUs (AMD EPYC, Intel Xeon).", "r²SCAN+rVV10 elastic constants in VASP, 5 runs (98 atoms): 634 to 818 s each on 16 vCPUs (AMD EPYC, Intel Xeon).", "HSE06 levels in VASP, 4 runs (98 atoms): 84 to 139 s each on 16 vCPUs (AMD EPYC, Intel Xeon).", "r²SCAN optical spectrum in VASP, 4 runs (98 atoms): 345 to 587 s each on 16 vCPUs (AMD EPYC, Intel Xeon).", "melt and quench on the learned potential PET-MAD-S 1.6, 2 runs (98 atoms): 8,345 to 8,552 s each on 4 vCPUs (AMD EPYC).", "r²SCAN+rVV10 elastic constants in VASP, with no result: 1,055 s on 16 vCPUs (AMD EPYC)."]}